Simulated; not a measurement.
{"formula": "CsTb2Ag3Se5", "space_group": "Cmcm", "property": "effective masses", "method": {"name": "r²SCAN+rVV10 without spin–orbit coupling or phonons, as the bare bands' conductivity masses, averaged over each edge's carriers at 300 K", "program": "Our DFT code and BoltzTraP2 26.3.1", "known_error": "We have no test with 4f electrons in the core, and in our tests against HSE06 with spin–orbit coupling, r²SCAN's mean masses were 8% off for the electrons of 12 semiconductors and 13% off for the holes of nine, which were mostly too light."}, "notes": ["A carrier's mass is the harmonic mean over directions.", "The distance to the next band is the least at one k-point, among the states within 0.1 eV of the edge.", "Real 4f levels, which are left out, can lie within the gap, and then take the place of a band edge.", "The remaining notes are on the crystal's structure and ground state.", "Tb is calculated as trivalent, with its 4f electrons held in the core, so their moment and levels are left out. Its PAW file is pslibrary's, regenerated with an added f projector that was set by agreement with VASP.", "r²SCAN+rVV10 puts Cu's and Ag's filled d levels too high, so such a compound's gap is typically 0.6 to 1.1 eV too narrow, and can close."], "values": {"electron_mass_mₑ": 0.24, "electron_masses_by_direction_mₑ": {"along b": 0.2, "along a": 0.25, "along c": 0.3}, "electron_density_of_states_mass_mₑ": 0.23, "effective_density_of_conduction_states_at_300_K_per_cm3": 2.8e+18, "conduction_bottom_at": "Γ", "distance_to_the_next_conduction_band_eV": 0.39, "hole_mass_mₑ": 0.53, "hole_masses_by_direction_mₑ": {"along a": 0.24, "along c": 0.97, "along b": 1.9}, "hole_density_of_states_mass_mₑ": 0.69, "effective_density_of_valence_states_at_300_K_per_cm3": 1.4e+19, "valence_top_at": "Γ", "distance_to_the_next_valence_band_eV": 0.06}, "structure": {"cell": {"a": 4.266, "b": 15.398, "c": 17.423}, "sites": [["Cs", "4c", 0, 0.0605, 0.25], ["Ag", "4c", 0, 0.3434, 0.25], ["Ag", "8f", 0, 0.4178, 0.5405], ["Tb", "8f", 0, 0.1932, 0.5954], ["Se", "4c", 0, 0.7458, 0.25], ["Se", "8f", 0, 0.1807, 0.0698], ["Se", "8f", 0, 0.4316, 0.1168]], "relaxed_in": "r²SCAN+rVV10", "starting_structure": "a measured one from the Crystallography Open Database"}, "ground_state": {"method": "r²SCAN+rVV10", "program": "our DFT code", "energy_above_hull_meV_per_atom": 0, "magnetic_order_without_4f_moments": "none"}, "run_times": {"this_property": ["Our DFT code, r²SCAN+rVV10 single point with band energies, 6 runs (22 atoms, 20 k-points): from 13 s (bands at 28 k-points) to 1.9 min (bands at 320 k-points) on 16 vCPUs (AMD EPYC), summing to 5.5 min.", "BoltzTraP2, band interpolation and Boltzmann transport (22 atoms, 8 bands, 436 irreducible k-points): 9 s on 4 vCPUs (AMD EPYC).", "Together these used 89 vCPU-minutes."]}}